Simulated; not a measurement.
{"formula": "LaNiC2", "space_group": "Amm2", "property": "relaxed structure and ground state", "method": {"name": "optB88-vdW", "program": "VASP 6.6.1", "in_general": "The crystal is relaxed with density functional theory in VASP, a plane-wave PAW code, using optB88-vdW, a nonlocal van der Waals functional, with spin. DFT starts from a learned potential's guess (PET-MAD or PET-OMat) where that lies near the starting structure, and from the starting structure too where the guess goes far. A few collinear magnetic orders are tried wherever a moment survives, and the relaxation keeps the starting symmetry unless such an order lowers it. All this is at 0 K, for perfectly ordered crystals, without zero-point energy, spin–orbit coupling or a Hubbard U. VASP gives the energies, forces and stresses, and our own optimiser moves the atoms and the cell, with the stress corrected for the finite cutoff."}, "structure": {"cell": {"a": 3.983, "b": 4.564, "c": 6.163}, "sites": [["La", "2a", 0, 0, 0], ["Ni", "2b", 0.5, 0, 0.3865], ["C", "4e", 0.5, 0.1488, 0.6975]], "relaxed_in": "optB88-vdW", "starting_structure": "a calculated one from the Materials Project", "before_relaxation": {"space_group": "Amm2", "cell": {"a": 3.997, "b": 4.539, "c": 6.119}, "sites": [["La", "2a", 0, 0, 0], ["Ni", "2b", 0.5, 0, 0.389], ["C", "4e", 0.5, 0.1496, 0.6991]]}}, "values": {"volume_Å3_per_atom": 14.0, "density_g_per_cm3": 6.57, "formation_energy_eV_per_atom": -0.333, "band_gap_eV": 0.0, "magnetic_order": "none"}, "notes_on_the_results": {"notes": ["Relaxed LaNiC₂: space group Amm2, 4 atoms in the primitive cell, 14.00 Å³ per atom, 6.57 g/cm³", "Neighbours: La has 8 C (4 at 2.81 and 4 at 2.83 Å), 6 Ni at 3.11 Å and 4 La at 3.83 Å. Ni has 4 C (2 at 1.98 and 2 at 2.03 Å) and 6 La at 3.11 Å. C has 1 C at 1.36 Å, 2 Ni at 1.98 and 2.03 Å and 4 La (2 at 2.81 and 2 at 2.83 Å). The shortest Ni–Ni distance is 3.83 Å.", "Formation energy: −0.333 eV per atom, from double hcp La (space group P6_3/mmc), ferromagnetic fcc Ni (space group Fm-3m) and graphite (space group P6_3/mmc).", "Magnetism: no moments. No lower state came from starting with parallel or opposed spins.", "Band gap (optB88-vdW): none, so it is a metal. The density of states at the Fermi level, averaged over about 0.1 eV, is 0.56 per eV per atom."]}, "run_times": {"this_calculation": ["VASP, optB88-vdW single point, 12 runs (light settings): from 21 s (4 atoms, 105 k-points, spin-polarised) to 3.6 min (8 atoms, 256 k-points, spin-polarised) on 16 vCPUs, summing to 16 min.", "The learned potential PET-OMat, finite-difference Hessian to precondition DFT's relaxation, 2 runs (4 atoms): 8 to 9 s each on 4 vCPUs (AMD EPYC).", "VASP, optB88-vdW relaxation, 2 runs (4 atoms, 3 steps): 90 s (384 k-points) and 6.0 min (1,920 k-points) on 16 vCPUs.", "VASP, optB88-vdW single point with band energies (4 atoms, 800 k-points, bands at 332 k-points): 2.4 min on 16 vCPUs (AMD EPYC).", "Together these used 6.8 vCPU-hours."]}}